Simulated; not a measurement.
{"formula": "Y2Rh5ZnB2", "space_group": "P4/mbm", "property": "relaxed structure and formation energy", "method": {"name": "r²SCAN", "program": "dft", "known_error": "On alloys and other crystals with few anions or none in our tests, it missed measured formation enthalpies by 0.05 eV per atom and volumes by 1.5% on average. Its competing phases and elements may have used any of our builds. Put on one zero, their energies agreed within 0.13 meV per atom in nine of ten, but about one magnetic run in fifty ended in another state."}, "notes": ["A learned potential took the relaxation's first steps, and DFT finished it. No distortion of lower symmetry was looked for, except any that an order of spins or orbitals brings, so the crystal may be unstable against one.", "The hull is built from a list of measured and predicted phases of these elements, in the same method. Most of those were relaxed by a learned potential and then loosely by DFT, which in a few left the potential's cell as it was.", "In our tests the cohesive energies of 22 transition metals missed by 0.4 eV per atom on average, and a compound carries its elements' errors in proportion.", "The states at the Fermi level are averaged over about 0.1 eV.", "A label such as Rh1 counts that element's sites, in the structure's order.", "Our list of phases has no other structure of this formula, so none was compared."], "values": {"formation_energy_eV_per_atom": -0.797, "energy_above_hull_meV_per_atom": 0, "cohesive_energy_eV_per_atom": 5.73, "band_gap_eV": 0.0, "states_at_fermi_level_per_eV_per_atom": 0.41, "unenhanced_sommerfeld_coefficient_mJ_per_K2_per_mol_of_atoms": 0.96, "density_g_per_cm3": 9.16, "volume_Å3_per_atom": 14.12, "magnetic_order": "none", "dimensions_of_bonding": 3, "is_polar": false, "nearest_neighbours_Å": {"Rh–B": 2.22, "Y–B": 2.68, "Rh–Zn": 2.7}, "neighbours": {"Y": "3 B (1 at 2.68 and 2 at 2.88 Å), 10 Rh (2 at 2.84, 4 at 2.91 and 4 at 2.97 Å) and 2 Y at 3.15 Å", "Rh1": "4 B at 2.28 Å, 4 Rh at 2.73 Å and 4 Y at 2.84 Å", "Rh2": "2 B at 2.22 Å (90° apart), 2 Zn at 2.70 Å, 6 Rh at 2.73 to 3.15 Å and 4 Y (2 at 2.91 and 2 at 2.97 Å)", "Zn": "8 Rh at 2.70 Å [cube]", "B": "6 Rh (4 at 2.22 and 2 at 2.28 Å) and 3 Y (1 at 2.68 and 2 at 2.88 Å)"}, "shortest_distances_of_other_pairs_Å": {"Zn–Zn": 3.15, "Y–Zn": 3.49}, "lowest_mixture_of_other_formulas": [{"formula": "YRh3B", "space_group": "Pm-3m", "share_of_atoms": 0.6, "formation_energy_eV_per_atom": -0.828, "structure_is_from": "the Materials Project"}, {"formula": "Y2Rh5B4", "space_group": "Fmmm", "share_of_atoms": 0.22, "formation_energy_eV_per_atom": -0.789, "structure_is_by_analogy": true}, {"formula": "YRhZn4", "space_group": "F-43m", "share_of_atoms": 0.12, "formation_energy_eV_per_atom": -0.519, "structure_is_from": "Alexandria"}, {"formula": "YRhZn", "space_group": "Pnma", "share_of_atoms": 0.06, "formation_energy_eV_per_atom": -0.753, "structure_is_from": "the Materials Project"}], "energy_above_that_mixture_meV_per_atom": -20}, "structure": {"cell": {"a": 9.467, "c": 3.151}, "sites": [["Y", "4g", 0.1762, 0.6762, 0], ["Rh", "2c", 0, 0.5, 0.5], ["Rh", "8j", 0.0693, 0.2203, 0.5], ["Zn", "2a", 0, 0, 0], ["B", "4g", 0.3765, 0.8765, 0]], "relaxed_in": "r²SCAN", "before_relaxation": {"source": "a calculated one from the Alexandria database", "space_group": "P4/mbm", "cell": {"a": 9.537, "c": 3.183}, "sites": [["Y", "4g", 0.176, 0.676, 0], ["Rh", "2c", 0, 0.5, 0.5], ["Rh", "8j", 0.0693, 0.2203, 0.5], ["Zn", "2a", 0, 0, 0], ["B", "4g", 0.3763, 0.8763, 0]]}}, "notes_on_the_results": {"notes": ["The formation energy is relative to hcp Y (ferromagnetic in r²SCAN, unlike the real metal; the moments lower that metal by about 40 meV per Y atom), fcc Rh, hcp Zn and α-rhombohedral B.", "The relaxed crystal is itself among the listed phases, one from Alexandria.", "No lower state came from starting with parallel spins."]}, "run_times": {"relaxation_and_ground_state": ["The learned potential PET-MAD, first guess at the structure, which DFT may not use (20 atoms): 14 s on 4 vCPUs (Intel Xeon).", "r²SCAN single point, 4 runs (20 atoms): from 11 s (108 k-points, light settings) to 24 s (108 k-points, spin-polarised, light settings) on 4 vCPUs (AMD EPYC), summing to 72 s.", "r²SCAN single point (20 atoms, 324 k-points): 9 s on 16 vCPUs (AMD EPYC).", "r²SCAN relaxation (20 atoms, 144 k-points, 4 steps): 8 s on 16 vCPUs (AMD EPYC).", "r²SCAN single point with band energies (20 atoms, 162 k-points, bands at 108 k-points): 12 s on 16 vCPUs (AMD EPYC).", "Together these used 13 vCPU-minutes."]}}